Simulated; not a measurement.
{"film": "amorphous In–Ga–Zn oxide (In:Ga:Zn = 10:1:1)", "defect": "one added H", "method": "Plane-wave PAW DFT in VASP 6.6.1, with the potentials In_d, Ga_d_GW, Zn, O and H, at 450 eV, in a periodic amorphous cell of about 72 metal atoms, made self-consistent at the one k-point (¼, ¼, ¼). Each run begins with a rough one in PBEsol, which in a charged cell gives a BRMIX warning, as it starts from neutral atoms. Every run is a single point at a structure that r²SCAN relaxed in our DFT code, in a cell that a learned potential had quenched. A defect's structure is a minimum from a search about one site. It needn't be the lowest there, nor its charge the stable one. The cell has one defect for about 100 O, and a uniform background cancels any charge. Its O are matched to the perfect film's by the least movement, which also names any vacant site, and a distance from the defect is from the nearest of that site and its H. The O K edge is the absorption of X-rays by one O's 1s electron, in the dipole approximation, as the mean of three polarisations. The cell is made self-consistent, without spin, with a whole 1s electron or half of one taken from that O and from the cell, in the meta-GGA r²SCAN or LAK. With that density held, the empty levels are found at four special k-points. A line's energy is its level, plus the cost in total energy of the whole hole in the same functional, plus one constant for each method, which puts crystalline ZnO's highest peak at 537.6 eV, the median of seven published spectra, which span 1.1 eV. Lines are Gaussians, 1 eV wide at half height, and there are no vibrations or excitations of a second electron. Everything is for 528 to 548 eV. The edge is where the cross-section first reaches 0.25 Mb, the mean energy is weighted by it, and a peak is a maximum that stands out by 3% of the highest. An initial-state shift is the depth of r²SCAN's 1s level with no hole, less the mean in the perfect cell. For that, the levels of the half of the atoms that lie furthest from the defect are aligned with the perfect cell's. The O is the hydroxyl's, or at a vacancy the one within 4 Å whose level the vacancy changes most, up or down. It's compared with the O at the same site of the perfect film. A film's spectrum would be the mean over all its O. The initial-state shifts aren't corrected for the charged defect's periodic images or background. In, Ga and Zn count as bonded to O within 2.65, 2.35 and 2.5 Å, and to H within 2.45, 2.2 and 2.25, and H to O within 1.3.", "film's_making": "The film is modelled by 7 cubic, periodic and stoichiometric cells of 177 atoms, with no surface and no hydrogen of their own. A learned potential cooled each from a melt, at 30 K/ps from 1,900 to 700 K, at no pressure. Most compositions were cooled more slowly, but those like this one then tend to crystallise. 1 more of this film's cells was dropped for beginning to crystallise. r²SCAN relaxed the cells to zero pressure, though a cube keeps a shear stress of about 1 GPa, and aged them: it put a vacancy (neutral, and +2) or a proton at each O, or a hydride beside each metal atom, relaxed, undid that and relaxed again, and kept any form that was over 0.04 eV lower with no O–O or metal–metal bond. A wider search can still find lower ones. A sputtered or ALD film isn't made so, and its structure may differ.", "known_errors": "At three sites in r²SCAN with a whole hole, a 3×3×3 mesh in place of the four k-points changed the cross-section by 1% on average, and moved the edge and peaks by at most 0.1 eV, though a faint peak can come or go. No larger cell was tried, and no second code has repeated a spectrum.", "lab_check": "Six measured peaks of crystalline β-Ga₂O₃, In₂O₃ and Mg(OH)₂ were compared with our nearest ones. On the scale that we had fixed beforehand, from the highest peaks of ZnO and MgO, r²SCAN's with a whole hole were 1.0 eV off on average, or 30% of the peaks' spacing, which misses our bar of 15%. That matched different peaks of MgO, so after seeing the spectra we set the scale here on ZnO alone. On it the miss is 0.5 eV (15%) with a whole hole in either functional, which is no fresh test. Half a hole does as well on the oxides, but gives no separate first peak in the hydroxide. The heights weren't checked, and we found no measured spectrum of a film like these or of a defect.", "series": "O K edges: added H atoms in amorphous In–Ga–Zn oxide (In:Ga:Zn = 10:1:1)", "cell": {"name": "cell 7, site 153", "atoms_with_no_defect": "In60 Ga6 Zn6 O105", "side_Å": 13.43, "film's_density_g/cm³": 6.57}, "charge": "+1", "hydrogen_is": "a hydroxyl", "atoms_within_4_Å_of_the_defect_or_described_below,_by_their_numbers_in_this_cell,_xyz_in_Å": "H 177: 0.00 0.00 0.00; O 148: 0.23 -0.66 -0.67; O 159: -0.07 2.31 -1.15; O 86: -2.04 1.37 0.85; In 4: 1.69 -2.08 0.38; In 22: -1.33 -2.07 -1.18; In 42: -0.12 0.81 -2.61; O 145: 2.69 -0.26 0.57; O 153: 0.35 -0.30 2.72; O 139: 1.28 2.40 1.16; O 99: -1.91 -0.27 -2.36; In 47: -0.66 2.93 1.03; In 59: 2.14 0.77 2.23; In 11: -3.10 0.56 -0.72; O 81: -2.95 -1.58 -0.01; O 78: 0.23 -3.40 -0.63; O 92: 1.95 1.06 -2.67; In 21: 3.34 0.07 -1.39; O 175: 0.72 -2.94 2.04; Ga 64: -0.47 -1.91 3.09; In 45: 1.95 3.13 -1.49", "about_this_form": ["This form is a minimum in r²SCAN, but not in HSE06. Relaxing it in HSE06 in our DFT code led to another structure, with a move of 0.6 Å. All values here, HSE06's included, are at r²SCAN's structure."], "O": "atom 148", "is": "a hydroxyl's O", "neighbours_(and_how_many_O_each_metal_has)": "In at 2.16 Å (5 O), In at 2.29 Å (6 O), In at 2.46 Å (6 O); H at 0.972 Å", "from_the_defect_Å": 0.97, "in_the_perfect_film": "In at 2.07 Å (5 O), In at 2.12 Å (6 O), In at 2.14 Å (6 O)", "moved_from_there_Å": 0.4, "initial-state_shift_in_r²SCAN_eV": 0.8, "of_which_the_change_from_the_perfect_film_eV": 1.72, "absorption_in_the_perfect_film": {"cross-section_in_Mb_at_every_0.5_eV_from_528_eV": {"r²SCAN, whole hole": "0.00 0.00 0.00 0.01 0.04 0.10 0.20 0.34 0.47 0.62 0.75 0.85 0.89 0.80 0.71 0.72 0.77 0.72 0.64 0.63 0.67 0.67 0.61 0.52 0.42 0.40 0.42 0.41 0.37 0.35 0.35 0.33 0.31 0.31 0.34 0.35 0.38 0.41 0.41 0.38 0.38", "r²SCAN, half a hole": "0.00 0.00 0.01 0.03 0.07 0.13 0.24 0.34 0.45 0.57 0.70 0.87 0.95 0.85 0.83 0.91 0.91 0.82 0.73 0.74 0.86 0.93 0.84 0.65 0.54 0.56 0.55 0.50 0.44 0.42 0.41 0.38 0.35 0.37 0.37 0.40 0.43 0.44 0.41 0.40 0.45", "LAK, whole hole": "0.00 0.00 0.00 0.02 0.05 0.11 0.20 0.33 0.46 0.62 0.77 0.87 0.89 0.79 0.71 0.73 0.75 0.67 0.59 0.59 0.63 0.62 0.57 0.48 0.40 0.38 0.41 0.40 0.37 0.37 0.37 0.34 0.31 0.31 0.33 0.34 0.37 0.40 0.40 0.36 0.38"}, "peaks_in_eV_(and_Mb)": {"r²SCAN, whole hole": "533.8 (0.89), 536.0 (0.77), 538.2 (0.68), 541.1 (0.42), 546.8 (0.42)", "r²SCAN, half a hole": "533.9 (0.95), 535.7 (0.93), 538.5 (0.93), 546.4 (0.44)", "LAK, whole hole": "533.8 (0.90), 535.9 (0.75), 538.2 (0.63), 541.1 (0.41), 546.7 (0.41)"}, "edge_eV": {"r²SCAN, whole hole": 531.19, "r²SCAN, half a hole": 531.05, "LAK, whole hole": 531.2}, "mean_energy_eV": {"r²SCAN, whole hole": 538.29, "r²SCAN, half a hole": 538.4, "LAK, whole hole": 538.27}}, "absorption_with_the_defect": {"cross-section_in_Mb_at_every_0.5_eV_from_528_eV": {"r²SCAN, whole hole": "0.00 0.00 0.00 0.00 0.00 0.00 0.00 0.00 0.02 0.05 0.12 0.23 0.41 0.75 1.28 1.60 1.55 1.39 1.17 0.87 0.64 0.54 0.53 0.58 0.58 0.56 0.52 0.45 0.38 0.36 0.37 0.40 0.39 0.36 0.37 0.40 0.40 0.41 0.44 0.43 0.42", "r²SCAN, half a hole": "0.00 0.00 0.00 0.00 0.00 0.00 0.00 0.01 0.03 0.07 0.13 0.22 0.33 0.47 0.65 0.88 1.08 1.18 1.32 1.43 1.22 0.92 0.84 0.81 0.81 0.80 0.70 0.56 0.47 0.46 0.49 0.50 0.45 0.42 0.43 0.44 0.44 0.46 0.46 0.44 0.47", "LAK, whole hole": "0.00 0.00 0.00 0.00 0.00 0.00 0.00 0.00 0.02 0.05 0.12 0.23 0.42 0.83 1.41 1.64 1.51 1.35 1.11 0.80 0.58 0.49 0.48 0.53 0.54 0.54 0.51 0.45 0.39 0.36 0.36 0.39 0.40 0.37 0.37 0.40 0.40 0.40 0.42 0.41 0.39"}, "peaks_in_eV_(and_Mb)": {"r²SCAN, whole hole": "535.6 (1.61), 539.6 (0.58)", "r²SCAN, half a hole": "537.4 (1.43), 543.2 (0.50)", "LAK, whole hole": "535.4 (1.64), 539.8 (0.55)"}, "edge_eV": {"r²SCAN, whole hole": 533.56, "r²SCAN, half a hole": 533.64, "LAK, whole hole": 533.57}, "mean_energy_eV": {"r²SCAN, whole hole": 539.1, "r²SCAN, half a hole": 539.69, "LAK, whole hole": 539.05}}, "change_from_the_perfect_film_eV": {"edge": {"r²SCAN, whole hole": 2.37, "r²SCAN, half a hole": 2.59, "LAK, whole hole": 2.37}, "mean energy": {"r²SCAN, whole hole": 0.82, "r²SCAN, half a hole": 1.28, "LAK, whole hole": 0.78}}, "run_times": ["r²SCAN ground state, with core levels and field gradients, in VASP, 2 runs (177 to 178 atoms): 701 to 959 s each on 16 vCPUs (AMD EPYC).", "r²SCAN single point with a core hole, and its absorption at that density, in VASP, 2 runs (177 to 178 atoms): 2,843 to 2,906 s each on 16 vCPUs (AMD EPYC).", "r²SCAN single point with half a core hole, and its absorption at that density, in VASP, 2 runs (177 to 178 atoms): 2,059 to 3,159 s each on 16 vCPUs (AMD EPYC).", "LAK single point with a core hole, and its absorption at that density, in VASP, 2 runs (177 to 178 atoms): 3,175 to 3,442 s each on 16 vCPUs (AMD EPYC, Intel Xeon).", "LAK ground state, with core levels and field gradients, in VASP, 2 runs (177 to 178 atoms): 719 to 766 s each on 16 vCPUs (AMD EPYC)."]}